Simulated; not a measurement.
{"formula": "LaPdSn", "space_group": "P-62m", "property": "Bader charges", "method": {"name": "r²SCAN, with Bader's analysis of the density", "program": "our DFT code", "known_error": "In our tests on over 100 crystals, our DFT code's and VASP's mean charges of an element differed by 0.01 e in the median, and by about 0.3 e at most, in perchlorates, where our DFT code's match a calculation with all the electrons."}, "notes": ["Sites are numbered by element in the order of the structure's list, and are given only where an element's atoms differ by 0.05 e or more.", "A Bader charge is not an oxidation state: in a salt it's usually smaller, and in an alloy it also counts how the atoms share the space.", "Our own script averages the atoms' charges, and gives any maximum of the density on a bond between two like atoms of a non-metal or metalloid to those atoms.", "Electrons between the atoms, as in an electride, count as an atom's unless the density has a maximum there.", "The values leave out spin–orbit coupling."], "structure": {"cell": {"a": 7.7, "c": 4.212}, "sites": [["La", "3f", 0.4152, 0, 0], ["Pd", "1a", 0, 0, 0], ["Pd", "2d", "1/3", "2/3", 0.5], ["Sn", "3g", 0.7536, 0, 0.5]], "relaxed_in": "r²SCAN", "starting_structure": "a calculated one from the Materials Project"}, "values": {"mean_charges_e": {"La": 1.45, "Pd": -1.11, "Sn": -0.34}, "charges_of_unlike_sites_e": {"Pd1": -0.95, "Pd2": -1.19}, "mean_basin_volumes_Å3": {"La": 22.4, "Pd": 23.8, "Sn": 25.9}}, "ground_state": {"method": "r²SCAN", "program": "our DFT code", "energy_above_hull_meV_per_atom": 0, "magnetic_order": "none"}, "run_times": {"this_property": ["Our DFT code, r²SCAN single point with Bader charges (9 atoms, 588 k-points): 75 s on 4 vCPUs (AMD EPYC)."]}}